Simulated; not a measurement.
{"formula": "C24H32N6O2S4", "space_group": "P-1", "property": "band gap", "method": {"name": "HSE06, without phonons or spin–orbit coupling, but for the values that name the coupling", "program": "dft", "known_error": ""}, "notes": ["Coordinates of k are in the reciprocal axes of the conventional cell."], "caution": "The crystal's structure or ground state is in some doubt; see the notes after the results.", "structure": {"cell": {"a": 6.011, "b": 9.668, "c": 11.893, "alpha": 97.26, "beta": 93.49, "gamma": 98.08}, "sites": [["C", "2i", 0.0967, 0.2399, 0.1449], ["C", "2i", 0.119, 0.3622, 0.0937], ["C", "2i", 0.0926, 0.0553, 0.5145], ["C", "2i", 0.1762, 0.9941, 0.1585], ["C", "2i", 0.188, 0.1225, 0.0989], ["C", "2i", 0.2332, 0.3685, -0.0041], ["C", "2i", 0.2293, 0.6576, 0.592], ["C", "2i", 0.2974, 0.1288, -0.001], ["C", "2i", 0.3205, 0.251, 0.9477], ["C", "2i", 0.3589, 0.5413, 0.7524], ["C", "2i", 0.3902, 0.3984, 0.3904], ["C", "2i", 0.4005, 0.8631, 0.3162], ["H", "2i", -0.0524, 0.5458, 0.8687], ["H", "2i", -0.0096, 0.765, 0.778], ["H", "2i", 0.0263, 0.9789, 0.2054], ["H", "2i", 0.0934, 0.1529, 0.4776], ["H", "2i", 0.0731, 0.5848, 0.5914], ["H", "2i", 0.2084, 0.7624, 0.6327], ["H", "2i", 0.1814, 0.898, 0.1003], ["H", "2i", 0.2544, 0.4652, 0.9581], ["H", "2i", 0.21, 0.4604, 0.7337], ["H", "2i", 0.3274, 0.6218, 0.8206], ["H", "2i", 0.2664, 0.6654, 0.5044], ["H", "2i", 0.2772, 0.4515, 0.3402], ["H", "2i", 0.4241, 0.2327, 0.5672], ["H", "2i", 0.3612, 0.0365, -0.0404], ["H", "2i", 0.4063, 0.2541, 0.8703], ["H", "2i", 0.5009, 0.4923, 0.7808], ["O", "2i", 0.3307, 0.3496, 0.477], ["N", "2i", 0.2552, 0.0359, 0.5847], ["N", "2i", 0.4095, 0.604, 0.6511], ["N", "2i", 0.4256, 0.1446, 0.6087], ["S", "2i", 0.1898, 0.7302, 0.2829], ["S", "2i", 0.4245, 0.0233, 0.2598]], "relaxed_in": "r²SCAN+rVV10", "starting_structure": "a measured one from the Crystallography Open Database"}, "values": {"band_gap_eV": 2.73, "gap_type": "direct", "valence_top_at": "Γ", "conduction_bottom_at": "Γ", "least_direct_gap_eV": 2.73, "band_gap_with_spin_orbit_eV": 2.73}, "ground_state": {"method": "r²SCAN+rVV10", "program": "dft", "energy_above_hull_meV_per_atom": 210, "band_gap_eV": 2.06, "magnetic_order": "none"}, "notes_on_the_results": {"notes": ["The valence bands are as high at the zone-boundary point k = (0, 0, 0.5), to within 0.01 eV.", "Spin–orbit coupling doesn't change the gap in r²SCAN on this structure, and so is taken not to change HSE06's.", "The remaining notes are on the crystal's structure and ground state.", "The crystal's relaxation moved far from the starting structure.", "Its volume ends 8% smaller and its cell's b ends 6% shorter than in the measured structure from which it began. The calculation leaves out thermal and zero-point expansion."]}, "run_times": {"this_property": ["HSE06 single point with band energies (68 atoms, 16 k-points, bands at 4 k-points): 30 s on 32 vCPUs (Intel Xeon).", "r²SCAN single point, 2 runs (68 atoms): 5 s (16 k-points) and 16 s (72 k-points) on 16 vCPUs (AMD EPYC).", "r²SCAN single point with band energies, 2 runs (68 atoms, 16 k-points): 11 s (bands at 29 k-points) and 35 s (bands at 86 k-points) on 16 vCPUs.", "r²SCAN+SOC single point with band energies (68 atoms, 16 k-points, with a search for the band edges over many further k-points): 19 s on 16 vCPUs (AMD EPYC).", "Together these used 39 vCPU-minutes.", "Of these, the runs added for a study of the band edges with spin–orbit coupling (methods run: r²SCAN, r²SCAN+SOC) used 23 vCPU-minutes.", "A calculation may also rest on runs that weren't added for it."]}}